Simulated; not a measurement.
{"formula": "Sc5Al3", "space_group": "C2/m", "property": "relaxed structure and formation energy", "method": {"name": "r²SCAN", "program": "dft", "known_error": "On alloys and other crystals with few anions or none in our tests, it missed measured formation enthalpies by 0.05 eV per atom and volumes by 1.5% on average. Its competing phases and elements may have used any of our builds. Put on one zero, their energies agreed within 0.13 meV per atom in nine of ten, but about one magnetic run in fifty ended in another state."}, "notes": ["A learned potential took the relaxation's first steps, and DFT finished it. No distortion of lower symmetry was looked for, except any that an order of spins or orbitals brings, so the crystal may be unstable against one.", "The hull is built from a list of measured and predicted phases of these elements, in the same method. Most of those were relaxed by a learned potential and then loosely by DFT, which in a few left the potential's cell as it was.", "In our tests the cohesive energies of 22 transition metals missed by 0.4 eV per atom on average, and a compound carries its elements' errors in proportion.", "The states at the Fermi level are averaged over about 0.1 eV.", "A label such as Sc1 counts that element's sites, in the structure's order.", "The formation energy is relative to hcp Sc (ferromagnetic in r²SCAN, unlike the real metal; the moments lower that metal by about 40 meV per Sc atom) and fcc Al."], "caution": "Some of these results are doubtful; see the notes after them.", "values": {"formation_energy_eV_per_atom": -0.347, "energy_above_hull_meV_per_atom": 54, "cohesive_energy_eV_per_atom": 4.21, "band_gap_eV": 0.0, "states_at_fermi_level_per_eV_per_atom": 1.06, "unenhanced_sommerfeld_coefficient_mJ_per_K2_per_mol_of_atoms": 2.51, "density_g_per_cm3": 2.9, "volume_Å3_per_atom": 21.89, "magnetic_order": "ferromagnetic", "kind_of_order_is_decided_in_this_method": false, "net_moment_μB_per_formula_unit": 0.28, "dimensions_of_bonding": 3, "is_polar": false, "nearest_neighbours_Å": {"Al–Al": 2.74, "Sc–Al": 2.86}, "neighbours": {"Sc1": "6 Al (2 at 2.86, 2 at 2.91 and 2 at 3.00 Å) and 6 Sc (2 at 2.98, 2 at 3.37 and 2 at 3.52 Å)", "Sc2": "6 Al (2 at 2.87, 2 at 2.96 and 2 at 3.05 Å) and 6 Sc (2 at 2.98, 2 at 3.37 and 2 at 3.53 Å)", "Sc3": "5 Al (4 at 2.94 to 3.03 and 1 at 3.51 Å) and 8 Sc at 3.37 to 3.55 Å", "Sc4": "5 Al at 2.91 to 3.41 Å and 9 Sc at 3.37 to 3.58 Å", "Al1": "1 Al at 2.74 Å and 9 Sc (8 at 2.91 to 3.03 and 1 at 3.51 Å)", "Al2": "9 Sc at 2.86 to 3.41 Å and 1 Al at 2.94 Å"}, "lowest_mixture_of_other_formulas": [{"formula": "Sc2Al", "space_group": "P6_3/mmc", "share_of_atoms": 0.75, "formation_energy_eV_per_atom": -0.376, "structure_is_from": "the Materials Project"}, {"formula": "ScAl", "space_group": "Pbam", "share_of_atoms": 0.25, "formation_energy_eV_per_atom": -0.479, "structure_is_from": "OQMD"}], "energy_above_that_mixture_meV_per_atom": 54}, "structure": {"cell": {"a": 8.268, "b": 14.394, "c": 5.888, "beta": 91.39}, "sites": [["Sc", "4g", 0, 0.1483, 0], ["Sc", "4h", 0, 0.1819, 0.5], ["Sc", "4i", 0.2667, 0, 0.2449], ["Sc", "8j", 0.1222, 0.3809, 0.2549], ["Al", "4i", 0.0949, 0, 0.6945], ["Al", "8j", 0.2001, 0.2971, 0.7879]], "relaxed_in": "r²SCAN", "before_relaxation": {"source": "a guess, made by putting other elements into another crystal's structure, and relaxing or resizing it with learned potentials", "space_group": "C2/m", "cell": {"a": 8.281, "b": 14.36, "c": 5.927, "beta": 90.58}, "sites": [["Sc", "4g", 0, 0.1541, 0], ["Sc", "4h", 0, 0.178, 0.5], ["Sc", "4i", 0.2609, 0, 0.2457], ["Sc", "8j", 0.1222, 0.3797, 0.2532], ["Al", "4i", 0.0972, 0, 0.704], ["Al", "8j", 0.1996, 0.2991, 0.7783]]}}, "notes_on_the_results": {"notes": ["Its moments are too faint for the states to be ranked, so the kind of order isn't decided.", "Learned potentials relaxed some other structures of this formula and put them higher, and DFT didn't calculate them, so one may still be lower. The nearest is in space group P6_3/mcm, and is estimated to lie about 10 meV per atom higher.", "The relaxed crystal is itself among the listed phases, one built by analogy with a form of Sc₅Ga₃.", "DFT often gives a metal weak moments that the real one lacks, so this one's may not be real."]}, "run_times": {"relaxation_and_ground_state": ["The learned potential PET-MAD, first guess at the structure, which DFT may not use (16 atoms): 16 s on 4 vCPUs (AMD EPYC).", "r²SCAN single point (16 atoms, 36 k-points, spin-polarised): 51 s on 4 vCPUs (Intel Xeon).", "r²SCAN single point, 11 runs (16 atoms): from 13 s (175 k-points, light settings) to 1.8 min (175 k-points, spin-polarised, light settings) on 16 vCPUs (Intel Xeon), summing to 7.9 min.", "r²SCAN relaxation (16 atoms, 120 k-points, spin-polarised, 5 steps): 60 s on 16 vCPUs (Intel Xeon).", "r²SCAN single point with band energies (16 atoms, 288 k-points, bands at 186 k-points, spin-polarised): 69 s on 16 vCPUs (AMD EPYC).", "Together these used 2.8 vCPU-hours."]}}